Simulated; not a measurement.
{"formula": "Y2ZnGa3", "space_group": "Pmm2", "property": "plasma frequency and Fermi velocity", "method": {"name": "r²SCAN", "program": "The DFT code and BoltzTraP2 26.3.1", "known_error": "In our tests on 28 metals, its plasma frequencies missed the measured ones by 13% in the median and were mostly too high, most of all in the magnets Fe and FeSn, at 1.7 and 2.6 times the measured."}, "notes": ["BoltzTraP2 interpolated the bands from 288 irreducible k-points. The sums over the Fermi surface are at 300 K, without spin–orbit coupling. The plasma frequency is Drude's, unscreened. All electrons are taken to have one mean free path λ, which isn't calculated. Correlations that make electrons heavier are left out."], "values": {"plasma_frequency_eV": 4.7, "rms_fermi_velocity_1e5_m_per_s": 5.86, "resistivity_times_mean_free_path_1e-16_ohm_m2": 13.7, "lowest_plasma_frequency_eV": 4.04, "highest_plasma_frequency_eV": 5.6, "resistivity_times_mean_free_path_along_best_axis_1e-16_ohm_m2": 9.39, "resistivity_times_mean_free_path_along_worst_axis_1e-16_ohm_m2": 20.1}, "structure": {"cell": {"a": 3.799, "b": 4.301, "c": 7.438}, "sites": [["Y", "1a", 0, 0, 0], ["Y", "1b", 0, 0.5, 0.4955], ["Zn", "1c", 0.5, 0, 0.667], ["Ga", "1c", 0.5, 0, 0.336], ["Ga", "1d", 0.5, 0.5, 0.1619], ["Ga", "1d", 0.5, 0.5, 0.8263]], "relaxed_in": "r²SCAN", "starting_structure": "a calculated one from the Alexandria database"}, "ground_state": {"method": "r²SCAN", "program": "dft", "energy_above_hull_meV_per_atom": 32, "magnetic_order": "none"}, "notes_on_the_results": {"notes": ["The plasma frequency is 5.60 eV along a, 4.32 along b and 4.04 along c, with a root mean square of 4.70. On their own k-mesh, these sums have 0.50 states per eV and atom at the Fermi level.", "The resistivity times λ is 9.39 × 10⁻¹⁶ Ω m² along a, 15.9 along b and 20.1 along c, with a harmonic mean of 13.7."]}, "run_times": {"this_property": ["r²SCAN single point with band energies (6 atoms, 392 k-points, bands at 115 k-points): 26 s on 4 vCPUs (Intel Xeon).", "r²SCAN single point with band energies, 2 runs (6 atoms, 392 k-points): 10 s (bands at 288 k-points) and 14 s (bands at 320 k-points) on 16 vCPUs.", "BoltzTraP2, band interpolation and Boltzmann transport, 2 runs (6 atoms, 4 bands): 6 s (115 irreducible k-points) and 7 s (288 irreducible k-points) on 4 vCPUs (AMD EPYC).", "Together these used 9.0 vCPU-minutes."]}}